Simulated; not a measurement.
{"formula": "Li4PaHf3S8", "space_group": "R-3m", "property": "orbital make-up of the electronic states", "method": {"name": "r²SCAN, with Löwdin's projections of the states", "program": "our DFT code", "known_error": "In our tests on 61 crystals, our DFT code and VASP agreed within 0.05 eV on a centre and 1 point on a share nine times in ten, but another choice of orbitals often changes a share by 10 to 60% of itself, and typically moves a centre by 0.1 eV, or by 0.3 for an early metal's d and 0.7 for a metal's p."}, "notes": ["Our DFT code projects the states on free atoms' orbitals, made orthogonal by Löwdin's method, and our own script averages over energy, so counts and shares are approximate.", "A shell's centre is the mean energy of the middle 80% of its filled states, over all its element's atoms, and its marks are the means around their 10% and 90% points. Its count includes its share of the bonds, so a formally empty shell has one too.", "Energies are from the Fermi level, and states are counted down to −12 eV, or −17 for Pa 6d, Hf 5d and S 3p. A shell may have gaps between its marks, so its centre is a mean and needn't be a level. Weight in a distant band can pull a mark far out, and the centre too.", "In reality the 5f states of Pa are much changed by spin–orbit coupling and by correlation, which are left out, so their figures are only a rough guide.", "Densities of states are of both spins, and are converged to about 5%, except beside narrow peaks and in dips. Those at the Fermi level are averaged over about 0.1 eV, so beside a steep edge they take in its tail.", "The rest of the states lies in shells that aren't named, such as most elements' outer s, or in no orbital, as between the atoms. Most metals' empty p shells aren't projected on, so their neighbours' counts and shares take in part of that weight.", "The d shell of Pa is wide enough to take in part of the neighbours' states, so its weight in the filled states and at the Fermi level can be too high.", "These states are calculated without spin–orbit coupling, which would split Hf 5d.", "The remaining notes are on the crystal's structure and ground state.", "Few compounds of Pa have been made, so a missing competing phase is likelier than usual.", "A partly filled 5f shell has several states in r²SCAN, and a calculation can end in one that is up to 0.1 eV per atom above the lowest, with another gap and another ranking of the magnetic orders. In our tests, r²SCAN's volumes for metals with moments on uranium, plutonium or americium ran from 6% too small to 15% too large.", "The ground state's moments on protactinium are the spins alone, without the orbital moments that spin–orbit coupling brings. The real moments on protactinium, and their order, may be quite different, and in many such metals they vanish.", "DFT can miss strong correlation in the 5f bands of protactinium, so the real states at the Fermi level may be quite different.", "r²SCAN can give a metal moments that are too large, or that the real one lacks, and can choose the wrong order."], "values": {"filled_shells": {"Pa 6d": {"electrons_per_atom": 2.9, "centre_eV": null, "lower_mark_eV": null, "upper_mark_eV": -0.6}, "Pa 5f": {"electrons_per_atom": 1.8, "centre_eV": -1.7, "lower_mark_eV": -4.8, "upper_mark_eV": -0.2}, "Hf 5d": {"electrons_per_atom": 2.9, "centre_eV": null, "lower_mark_eV": null, "upper_mark_eV": -0.3}, "S 3p": {"electrons_per_atom": 4.7, "centre_eV": -4.72, "lower_mark_eV": -6.3, "upper_mark_eV": -3.3}}, "states_at_the_fermi_level_per_eV_per_atom": 0.29, "mean_states_per_eV_per_atom_in_ranges_from_the_fermi_level": {"−1.5 to 0 eV": 0.21, "−0.3 to 0 eV": 0.31, "0 to 0.3 eV": 0.3, "0 to 1.5 eV": 0.72}, "shares_at_the_fermi_level_percent": {"Hf 5d": 51, "Pa 5f": 24, "S 3p": 12, "Pa 6d": 6, "the rest": 6}, "states_at_the_fermi_level_per_eV_per_atom_of_its_element": {"Pa 6d": 0.29, "Pa 5f": 1.09, "Hf 5d": 0.79, "S 3p": 0.072}}, "structure": {"cell": {"a": 7.264, "c": 18.937}, "sites": [["Li", "3a", 0, 0, 0], ["Li", "9e", 0.5, 0, 0], ["Pa", "3b", 0, 0, 0.5], ["Hf", "9d", 0.5, 0, 0.5], ["S", "6c", 0, 0, 0.2469], ["S", "18h", 0.1596, 0.8404, 0.0823]], "relaxed_in": "r²SCAN", "starting_structure": "a calculated one from the Alexandria database"}, "ground_state": {"method": "r²SCAN", "program": "our DFT code", "energy_above_hull_meV_per_atom": 50, "magnetic_order": "antiferromagnetic"}, "notes_on_the_results": {"notes": ["Part of Pa 6d lies far down, among the s bands, which pull its lower mark down to −14.5 eV, and can pull its centre too, which comes out at −5.78 eV, so neither is given as a value.", "Part of Hf 5d lies far down, among the s bands, which pull its lower mark down to −11.4 eV, and can pull its centre too, which comes out at −4.19 eV, so neither is given as a value.", "Within 1.5 eV of the Fermi level the density of states, per eV and atom and averaged over about 0.1 eV, is highest (1.34) at +1.20 eV. It stays above half of that from +0.83 to +1.43 eV. Unaveraged, it is under 0.002, as in a gap or a very light band, from about −2.66 to −1.16 eV."]}, "run_times": {"this_property": ["Our DFT code, r²SCAN single point with density of states (32 atoms, 6×6×6 k-mesh, 11×11×11 k-mesh for the density of states, spin-polarised): 7.3 min on 16 vCPUs (Intel Xeon)."]}}